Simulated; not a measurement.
{"fragment": "H2", "formula": "H2", "covered_by": "Si*, 14 in the cell, or 13.4 a nm²", "face": "δ-Ni₂Si(100)", "about": "Part of a network of reactions for the thermal atomic layer deposition of Ni2Si on itself. The slab was cut from the crystal at rev-vdW-DF2's lattice (a = 5.016, b = 3.715, c = 7.040 Å), and is 6.9 Å thick, with its lowest 44% of atoms held and Ni outermost. In rev-vdW-DF2 it had the lowest surface energy, by only 1 to 3%, of 57 endings of 9 low-index faces that aren't polar, each in its smallest cell, at chemical potentials midway between those of the film's equilibria with its two neighbouring solids. In rev-vdW-DF2's tests of this slab with Cl, CO and an adatom, a finer k-mesh than the energies' moved an energy of adsorption by up to 0.007 eV (0.5%), a wider cell (where the site was the same) by 0.009 eV (0.7%), and more held layers by 0.07 eV (5.0%), where the percentages are of those energies' mean size. The film is taken to be this form of the crystal, though it may grow in another, or be amorphous.", "method": "Plane-wave PAW DFT in our DFT code. rev-vdW-DF2 made the structures and vibrations, from starts that learned potentials proposed, and r²SCAN+rVV10, optB88-vdW and RPBE are single points on those structures. optB88-vdW is close kin to rev-vdW-DF2, so their agreement shows little. RPBE has no dispersion, so it binds large fragments too weakly, to the slab and to each other. A star marks what is adsorbed. Energies are electronic, with no zero-point energy unless they say so. PET-MAD ran with D3 dispersion. The slab is Ni48Si24, with its lowest 32 atoms held, in a cell of 1.05 nm² by 25 Å, with a dipole correction. Its k-mesh is 2×2 shifted for structures and 3×3 for energies, which are extrapolated from a Gaussian smearing of 0.2 eV. Each energy had a search for lower electronic states. rev-vdW-DF2's also tested for a magnet, and the other methods have spin only where it found one. In a bond or a structure the slab's atoms are marked (s) and the layer's (l), and z is from the slab's highest atom under the layer alone. Atoms count as bonded within 1.22 times the sum of their covalent radii plus 0.1 Å, and hollows of different stacking aren't told apart. Wavenumbers are with the slab held still, so by the reduced mass the stretch of a bond to one of its atoms is too low, by up to about half where that atom is much the lighter. The layer is held still too, so the stretch of a heavy atom's bond to one of its light atoms can be several times too low. The layer serves as the surface. Its atoms stay near their places in the lowest arrangement found in which all touch the slab, and none of the slab's moves by over about 1.8 Å. Each energy is taken against that layer alone. Whatever the equation names is added to the whole layer. Whether such a layer would form, or last at a process's temperature, isn't tested here.", "the_layer_alone_in_rev-vdW-DF2": {"copies_by_their_bonds": {"Si to 2 Ni": 4, "Si to 3 Ni and 2 Si": 4, "Si to 2 Ni and 1 Si": 2, "Si to 3 Ni and 1 Si": 2, "Si to 1 Ni": 2}, "contacts_of_bonding_length_between_copies": {"Si–Si": 18}}, "known_errors": ["Against 9 binding energies of H, O and small molecules on Ru, Rh and Ir, derived from measurements, the mean absolute error was 0.33 eV (29% of the mean size) in rev-vdW-DF2, 0.49 (43%) in r²SCAN+rVV10, 0.33 (29%) in optB88-vdW and 0.29 (25%) in RPBE. In rev-vdW-DF2, all of them were too strong. RPBE's error is mostly that of NH₃ and two alkanes, which it binds too weakly or not at all. In rev-vdW-DF2, 7 differences between them of over 0.2 eV (0.61 on average) were 25% off, and 100% had the right sign. So rev-vdW-DF2 missed our pass mark (0.2 eV and 25%, with differences under 50% off and 85% right in sign). Trends between faces are barely tested. No measured case had a halogen, a precursor or a large ligand, or was on Mo or a compound.", "That check is of clean faces. Among spectators only two values were checked, water's binding among O on Ru and CO's barrier to burning among O on Rh (with 0.44 of a layer, against the measured 0.5), and the mean absolute error was 0.18 eV (20% of the mean size) in rev-vdW-DF2, 0.33 (37%) in r²SCAN+rVV10, 0.18 (21%) in optB88-vdW and 0.27 (30%) in RPBE. These are too few for a pass.", "A lower arrangement may exist. A fragment that is no step's reactant has seldom had such a start.", "Of 161 random states and tops on covered faces, a search twice as long from another seed found one lower by over 0.1 eV for 29 (18%), by 1.12 eV at most, and only a higher one for 25. It found one for 1 of the 2 that had none.", "In 14 random cases with no spin in the narrower cells, VASP's r²SCAN+rVV10 gave the saddles' heights over their two ends within 0.008 eV of this program's on average (1.0% of their mean size), and 0.04 eV at worst."], "search": "The learned potential PET-MAD relaxed 40 starts, and then 16 changes to the lowest. The starts brought the free molecule down onto the layer, so a lower form may lie behind a barrier. Another learned potential relaxed the lowest again, with more starts. DFT relaxed 5 of the proposed structures.", "reaction": "H2(g) → H2*", "its_energy_eV": {"covered": {"rev-vdW-DF2": -0.08, "r²SCAN+rVV10": -0.08, "optB88-vdW": -0.1, "RPBE": 0.03, "range": "0.13 eV, of values near zero (0.02 eV without RPBE)", "signs": "too near zero to tell"}, "clean": {"rev-vdW-DF2": -0.58, "r²SCAN+rVV10": -0.73, "optB88-vdW": -0.52, "RPBE": -0.37}}, "rise_from_the_clean_face_eV": {"rev-vdW-DF2": 0.5, "r²SCAN+rVV10": 0.65, "optB88-vdW": 0.42, "RPBE": 0.41, "range": "0.24 eV, 48% of their mean size (0.23 eV without RPBE)", "signs": "agree"}, "in_rev-vdW-DF2": {"bonded": "no bond to the slab", "bonded_on_the_clean_face": "H to 1 Ni (×2)", "bonds_to_the_slab_Å": "none, and the nearest contact is 3.49 Å", "own_bonds_Å": {"H1–H2": 0.75}, "bader_charge_e": -0.01, "bader_charges_e": {"H1": -0.01, "H2": -0.01}, "work_function_eV": {"the_layer_alone": 4.92, "with_it": 4.9}, "wavenumbers_cm-1": "23 94 116 157 189 4250", "structure_Å": "H1 0.00 0.00 3.71; H2 0.52 0.55 3.74"}, "notes": ["H2* is bound differently on the clean face (H to 1 Ni (×2)), so the two faces' values are of unlike states."], "run_times": ["a search for a fragment's layers with the learned potential PET-MAD (97 atoms): 3,870 s on 16 vCPUs (AMD EPYC).", "anneals by molecular dynamics, and relaxations with a learned potential, and not DFT (86 atoms): 100 s on one shared H100.", "relaxations with a learned potential, and not DFT, 2 runs (86 to 88 atoms): 1 to 5 s each on one shared H100.", "rev-vdW-DF2 relaxation of a slab in our DFT code, 9 runs (86 to 88 atoms): 56 to 275 s each on 16 vCPUs (AMD EPYC, Intel Xeon).", "rev-vdW-DF2 single point on a slab in our DFT code, with a search for lower electronic states, 4 runs (86 to 88 atoms): 45 to 583 s each on 16 vCPUs (AMD EPYC, Intel Xeon).", "a search for a fragment's poses with the learned potential PET-MAD (88 atoms): 290 s on 16 vCPUs (Intel Xeon).", "r²SCAN+rVV10 single point on a slab in our DFT code, with a search for lower electronic states, 2 runs (86 to 88 atoms): 115 to 505 s each on 16 vCPUs (AMD EPYC, Intel Xeon).", "optB88-vdW single point on a slab in our DFT code, with a search for lower electronic states, 2 runs (86 to 88 atoms): 66 to 141 s each on 16 vCPUs (Intel Xeon).", "RPBE single point on a slab in our DFT code, with a search for lower electronic states, 2 runs (86 to 88 atoms): 55 to 58 s each on 16 vCPUs (AMD EPYC, Intel Xeon).", "rev-vdW-DF2 force constants of an adsorbate by finite differences in our DFT code (88 atoms): 243 s on 16 vCPUs (AMD EPYC)."]}